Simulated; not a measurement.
{"step": "SiI3OH* → SiI2OH* + I*", "face": "tetragonal MoSi₂(110)", "about": "Part of a network of reactions for the thermal atomic layer deposition of MoSi2 on itself. The slab was cut from the crystal at rev-vdW-DF2's lattice (a = 3.215, c = 7.867 Å), and is 6.8 Å thick, with its lowest 50% of atoms held and Mo and Si outermost. In rev-vdW-DF2 its surface energy is 8% above that of the lowest face that was tried, (112), at chemical potentials midway between those of the film's equilibria with its two neighbouring solids. In rev-vdW-DF2's tests of this slab with Cl, CO and an adatom, a finer k-mesh than the energies' moved an energy of adsorption by up to 0.005 eV (0.2%), a wider cell (where the site was the same) by 0.007 eV (0.3%), and more held layers by 0.04 eV (2.1%), where the percentages are of those energies' mean size. The film is taken to be this form of the crystal, though it may grow in another, or be amorphous.", "method": "Plane-wave PAW DFT in our DFT code. rev-vdW-DF2 made the structures and vibrations, from starts that learned potentials proposed, and r²SCAN+rVV10, optB88-vdW and RPBE are single points on those structures. optB88-vdW is close kin to rev-vdW-DF2, so their agreement shows little, and RPBE has no dispersion, so it binds large fragments too weakly. A star marks what is adsorbed. Each fragment is alone in its cell on a clean face, where a film that grows is crowded and rough. Energies are electronic, with no zero-point energy unless they say so. The slab is Mo28Si56, with its lowest 42 atoms held, in a cell of 1.25 nm² by 25 Å, with a dipole correction. Its k-mesh is 2×2 shifted for structures and 3×3 for energies, which are extrapolated from a Gaussian smearing of 0.2 eV. Each energy had a search for lower electronic states. rev-vdW-DF2's also tested for a magnet, and the other methods have spin only where it found one. Wavenumbers are with the slab held still, so by the reduced mass the stretch of a bond to one of its atoms is too low, by up to about half where that atom is much the lighter. Reactants and products are each at their lowest found, and apart, from runs that aren't among those timed here. For a metal complex that any cycle doses, a whole silane, H2, O2, O3 and N2O, that is only among the forms in which it lands from the gas. Free molecules and solids were relaxed in rev-vdW-DF2 too, in cells and meshes of their own, and each method has one cutoff for them and the slab. Atoms count as bonded within 1.22 times the sum of their covalent radii plus 0.1 Å, and hollows of different stacking aren't told apart.", "search": "The learned potential PET-MAD began 18 scans and 40 guesses with the bonds half made, and refined the lowest, which it also tried at 24 other places. Another learned potential climbed from 32 copies of the lowest tops. DFT tried 1 of the lowest paths, and a lower one may exist. Moves between sites and conformers are taken to be faster than the step. One calculator jumped between all these structures, which is the likely cause of any warning on its trajectory's energy.", "known_errors": ["Against 15 barriers of small molecules on Ru, Rh, Ir and NiAl, derived from measurements (three are those of functionals that match molecular beams, one of them RPBE), the mean absolute error was 0.41 eV (46% of the mean size) in rev-vdW-DF2, 0.50 (55%) in r²SCAN+rVV10, 0.35 (39%) in optB88-vdW and 0.16 (18%) in RPBE. On average rev-vdW-DF2 put the 7 from the gas 0.56 eV (77%) too low, the 5 splittings on the surface 0.29 eV (31%) too low and the 3 recombinations 0.28 eV (22%) too high. In rev-vdW-DF2, 29 differences between them of over 0.2 eV (0.87 on average) were 58% off, and 86% had the right sign. So rev-vdW-DF2 missed our pass mark (0.2 eV and 25%, with differences under 50% off and 85% right in sign). RPBE met it. Trends between faces are barely tested. No measured case had a halogen, a precursor or a large ligand, or was on Mo or a silicide.", "A random 162 steps were searched again on PET-MAD alone, about three times as hard and from another seed. In rev-vdW-DF2 its top was over 0.1 eV lower (about 14% of a typical barrier) in 24, and that much higher in 11. Only 10 of the lower ones were converged saddles that lead to the products, and those were at most 0.5 eV lower.", "As a test of the program alone, VASP made r²SCAN+rVV10 single points on the same structures for 1099 steps of smaller fragments without spin. Its barriers differed from our DFT code's by a mean 0.004 eV (0.6% of their mean size), and by at most 0.03."], "outcome": "The top is a saddle that was converged on DFT's forces, with a negative curvature along its mode. DFT relaxations from its two sides gave the structures before and after it. Those could stop at 0.05 eV/Å, so either may be a shelf and no true minimum.", "top_above_the_reactants_eV": {"rev-vdW-DF2": 0.13, "r²SCAN+rVV10": 0.12, "optB88-vdW": 0.13, "RPBE": 0.13, "range": "0.01 eV, 8% of their mean size (0.01 eV without RPBE)"}, "top_above_the_free_molecule_eV": {"rev-vdW-DF2": -2.89, "r²SCAN+rVV10": -2.77, "optB88-vdW": -2.9, "RPBE": -1.2, "range": "1.70 eV, 70% of their mean size (0.13 eV without RPBE)", "signs": "agree"}, "reaction_energy_eV": {"rev-vdW-DF2": -0.79, "r²SCAN+rVV10": -0.8, "optB88-vdW": -0.75, "RPBE": -0.82, "range": "0.07 eV, 9% of their mean size (0.05 eV without RPBE)", "signs": "agree"}, "rates": {"about": "By transition-state theory, at kT/h over the highest in free energy of the top and the two sides, with no tunnelling, diffusion or count of equivalent paths. Where two fragments meet, a constant is per site, and is to be multiplied by both coverages. The adsorbate's atoms vibrate harmonically on a rigid slab, with imaginary modes and those under 50 cm⁻¹ raised to that, which understates the entropy of what is loosely bound.", "°C": [200, 300, 400], "forward": {"rev-vdW-DF2_zero_point_change_to_the_top_eV": -0.01, "rev-vdW-DF2_prefactor_over_the_top_at_300_°C_per_s": "2.2e+12", "log10_rate_constant_per_s": {"rev-vdW-DF2": [11.0, 11.2, 11.4], "r²SCAN+rVV10": [11.1, 11.3, 11.5], "optB88-vdW": [11.1, 11.3, 11.4], "RPBE": [11.1, 11.3, 11.4], "range": [0.1, 0.1, 0.1], "range_without_RPBE": [0.1, 0.1, 0.1]}}, "backward": {"rev-vdW-DF2_zero_point_change_to_the_top_eV": 0.01, "rev-vdW-DF2_prefactor_over_the_top_at_300_°C_per_s": "6.6e+11", "log10_rate_constant_per_s": {"rev-vdW-DF2": [1.9, 3.6, 4.8], "r²SCAN+rVV10": [1.9, 3.7, 4.9], "optB88-vdW": [2.4, 4.1, 5.2], "RPBE": [1.7, 3.5, 4.7], "range": [0.7, 0.6, 0.5], "range_without_RPBE": [0.5, 0.5, 0.4]}}, "from_the_gas": {"about": "Of an ideal gas that is trapped at every collision, and then either leaves or takes this step, on 15 sites a nm².", "collisions_per_site_and_s_at_10_Pa": [3900.0, 3600.0, 3300.0], "log10_chance_per_collision": {"rev-vdW-DF2": [0.0, 0.0, 0.0], "r²SCAN+rVV10": [0.0, 0.0, 0.0], "optB88-vdW": [0.0, 0.0, 0.0], "RPBE": [0.0, 0.0, 0.0], "range": [0.0, 0.0, 0.0], "range_without_RPBE": [0.0, 0.0, 0.0]}}}, "in_rev-vdW-DF2": {"apart": {"SiI3OH*": "Si to 1 Si; I to 1 Mo (×3)", "I*": "I to 1 Mo", "SiI2OH*": "Si to 1 Mo and 1 Si; I to 1 Mo (×2)"}, "along_the_path": {"before": {"eV_against_the_top_on_the_structures_mesh": -0.13, "parting_Si3–I6_Å": 2.77, "bonded": "Si to 1 Si; I to 1 Mo (×3)"}, "top": {"eV_against_the_top_on_the_structures_mesh": 0.0, "parting_Si3–I6_Å": 3.46, "bonded": "Si to 1 Si; I to 1 Mo (×3)"}, "after": {"eV_against_the_top_on_the_structures_mesh": -0.05, "parting_Si3–I6_Å": 3.97, "bonded": "Si to 1 Si; I to 1 Mo (×2); I to 1 Mo and 1 Si"}}, "at_the_top": {"bonds_to_the_slab_Å": {"Si3–Si(s)": [2.46], "I4–Mo(s)": [2.88], "I5–Mo(s)": [2.9], "I6–Mo(s)": [2.87]}, "own_bonds_Å": {"O1–H2": 0.98, "O1–Si3": 1.65, "Si3–I4": 2.6, "Si3–I5": 2.64}, "bader_charge_e": -0.68, "bader_charges_e": {"O1": -1.4, "H2": 0.58, "Si3": 1.34, "I4": -0.36, "I5": -0.37, "I6": -0.47}, "work_function_eV": {"clean": 4.45, "with_it": 4.73}, "d_band_centre_of_the_bonded_atoms_when_clean_eV": -0.11, "largest_move_of_a_slab_atom_Å": 0.32, "wavenumbers_cm-1": "52i 11 28 36 48 72 92 97 105 138 146 198 267 279 321 806 857 3537", "structure_Å": "O1 0.00 0.00 4.28; H2 -0.37 -0.90 4.42; Si3 0.53 0.26 2.75; I4 0.03 2.82 2.77; I5 3.12 -0.26 2.86; I6 -1.42 -2.59 2.74; Si(s) 0.33 0.03 0.31; Mo(s) -0.44 2.59 -0.06; Mo(s) 3.01 -0.41 -0.03; Mo(s) -1.34 -1.96 -0.06"}}, "run_times": ["a search for a fragment's poses with the learned potential PET-MAD (90 atoms): 1,067 s on 16 vCPUs (AMD EPYC).", "a search for a step's saddles with the learned potential PET-MAD (90 atoms): 695 s on 16 vCPUs (Intel Xeon).", "rev-vdW-DF2 search for a saddle and its ends in our DFT code, with the learned potential PET-MAD choosing the steps (90 atoms): 268 s on 16 vCPUs (AMD EPYC).", "rev-vdW-DF2 relaxation of a slab in our DFT code (84 atoms): 23 s on 16 vCPUs (AMD EPYC).", "rev-vdW-DF2 single point on a slab in our DFT code, with a search for lower electronic states, 3 runs (84 to 90 atoms): 23 to 313 s each on 16 vCPUs (AMD EPYC).", "r²SCAN+rVV10 single point on a slab in our DFT code, with a search for lower electronic states, 2 runs (84 to 90 atoms): 89 to 109 s each on 16 vCPUs (AMD EPYC).", "optB88-vdW single point on a slab in our DFT code, with a search for lower electronic states, 2 runs (84 to 90 atoms): 34 to 46 s each on 16 vCPUs (AMD EPYC).", "RPBE single point on a slab in our DFT code, with a search for lower electronic states, 2 runs (84 to 90 atoms): 37 to 59 s each on 16 vCPUs (AMD EPYC, Intel Xeon).", "searches for saddles and their ends with a learned potential, and not DFT (90 atoms): 24 s on one shared H100.", "rev-vdW-DF2 force constants of an adsorbate by finite differences in our DFT code (90 atoms): 579 s on 16 vCPUs (Intel Xeon)."]}